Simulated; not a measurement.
{"formula": "TiBi4", "space_group": "P4/mcc", "property": "orbital make-up of the electronic states", "method": {"name": "r²SCAN+rVV10, with Löwdin's projections of the states", "program": "our DFT code", "known_error": "In our tests on 61 crystals, our DFT code and VASP agreed within 0.05 eV on a centre and 1 point on a share nine times in ten, but another choice of orbitals often changes a share by 10 to 60% of itself, and typically moves a centre by 0.1 eV, or by 0.3 for an early metal's d and 0.7 for a metal's p."}, "notes": ["Our DFT code projects the states on free atoms' orbitals, made orthogonal by Löwdin's method, and our own script averages over energy, so counts and shares are approximate.", "A shell's centre is the mean energy of the middle 80% of its filled states, over all its element's atoms, and its marks are the means around their 10% and 90% points. Its count includes its share of the bonds, so a formally empty shell has one too.", "Energies are from the Fermi level, and states are counted down to −17 eV. A shell may have gaps between its marks, so its centre is a mean and needn't be a level. Weight in a distant band can pull a mark far out, and the centre too.", "Densities of states are of both spins, and are converged to about 5%, except beside narrow peaks and in dips. Those at the Fermi level are averaged over about 0.1 eV, so beside a steep edge they take in its tail.", "The rest of the states lies in shells that aren't named, such as most elements' outer s, or in no orbital, as between the atoms. Most metals' empty p shells aren't projected on, so their neighbours' counts and shares take in part of that weight.", "These states are calculated without spin–orbit coupling, which would split Bi 6p."], "values": {"filled_shells": {"Ti 3d": {"electrons_per_atom": 3.0, "centre_eV": -1.15, "lower_mark_eV": -4.6, "upper_mark_eV": -0.2}, "Bi 6s": {"electrons_per_atom": 1.9, "centre_eV": -10.76, "lower_mark_eV": -12.5, "upper_mark_eV": -6.5}, "Bi 6p": {"electrons_per_atom": 3.2, "centre_eV": -2.56, "lower_mark_eV": -6.2, "upper_mark_eV": -0.6}}, "states_at_the_fermi_level_per_eV_per_atom": 0.68, "mean_states_per_eV_per_atom_in_ranges_from_the_fermi_level": {"−1.5 to 0 eV": 0.8, "−0.3 to 0 eV": 0.75, "0 to 0.3 eV": 0.64, "0 to 1.5 eV": 0.5}, "shares_at_the_fermi_level_percent": {"Bi 6p": 62, "Ti 3d": 31, "Bi 6s": 4, "the rest": 3}, "states_at_the_fermi_level_per_eV_per_atom_of_its_element": {"Ti 3d": 1.05, "Bi 6s": 0.036, "Bi 6p": 0.52}}, "structure": {"cell": {"a": 7.169, "c": 5.682}, "sites": [["Ti", "2a", 0, 0, 0.25], ["Bi", "8m", 0.1533, 0.3296, 0]], "relaxed_in": "r²SCAN+rVV10", "starting_structure": "a calculated one, made by putting other elements into a structure from the Materials Project or the Crystallography Open Database and relaxing it with the learned potential PET-OMat"}, "ground_state": {"method": "r²SCAN+rVV10", "program": "our DFT code", "energy_above_hull_meV_per_atom": 70, "magnetic_order": "none"}, "notes_on_the_results": {"notes": ["Within 1.5 eV of the Fermi level the density of states, per eV and atom and averaged over about 0.1 eV, is highest (1.02) at −0.45 eV. It stays above half of that from −2.58 to +0.28 eV, which reaches beyond those 1.5 eV. Within 1.5 eV of the Fermi level it is lowest (0.23) at +0.85 eV."]}, "run_times": {"this_property": ["Our DFT code, r²SCAN+rVV10 single point with density of states (10 atoms, 150 k-points, 972-point k-mesh for the density of states): 23 s on 16 vCPUs (AMD EPYC)."]}}